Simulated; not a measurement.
{"formula": "Ba2AcNpS6", "space_group": "P2_1/c", "property": "Bader charges", "method": {"name": "r²SCAN+rVV10, with Bader's analysis of the density", "program": "our DFT code", "known_error": "In our tests on over 100 crystals, our DFT code's and VASP's mean charges of an element differed by 0.01 e in the median, and by about 0.3 e at most, in perchlorates, where our DFT code's match a calculation with all the electrons."}, "notes": ["A Bader charge is not an oxidation state: in a salt it's usually smaller, and in an alloy it also counts how the atoms share the space.", "Our own script averages the atoms' charges, and gives any maximum of the density on a bond between two like atoms of a non-metal or metalloid to those atoms.", "The values leave out spin–orbit coupling.", "The remaining notes are on the crystal's structure and ground state.", "A partly filled 5f shell has several states in r²SCAN, and a calculation can end in one that is up to 0.1 eV per atom above the lowest, with another gap and another ranking of the magnetic orders.", "The ground state's moments on neptunium are the spins alone, without the orbital moments that spin–orbit coupling brings. The real moments on neptunium, and their order, may be quite different, or they may vanish.", "r²SCAN puts the filled 5f levels of neptunium too high and the empty ones too low, so the real gap may be much wider than r²SCAN's.", "r²SCAN+rVV10 can choose the wrong magnetic order, or give one to a crystal that really has none."], "structure": {"cell": {"a": 7.317, "b": 7.682, "c": 12.732, "beta": 124.46}, "sites": [["Ba", "4e", 0.2724, 0.0694, 0.7507], ["Ac", "2a", 0, 0, 0], ["Np", "2d", 0.5, 0, 0.5], ["S", "4e", 0.1576, 0.0359, 0.2664], ["S", "4e", 0.2637, 0.6832, 0.0528], ["S", "4e", 0.3789, 0.2142, 0.0592]], "relaxed_in": "r²SCAN+rVV10", "starting_structure": "a calculated one from the Alexandria database"}, "values": {"mean_charges_e": {"Ba": 1.52, "Ac": 2.06, "Np": 2.08, "S": -1.2}, "mean_basin_volumes_Å3": {"Ba": 27.8, "Ac": 24.3, "Np": 17.9, "S": 32.9}}, "ground_state": {"method": "r²SCAN+rVV10", "program": "our DFT code", "energy_above_hull_meV_per_atom": 101, "magnetic_order": "antiferromagnetic"}, "run_times": {"this_property": ["Our DFT code, r²SCAN+rVV10 single point with Bader charges (40 atoms, 36 k-points, spin-polarised): 4.5 min on 16 vCPUs (Intel Xeon)."]}}